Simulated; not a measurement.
{"formula": "Ra2MnZn2As2O2", "space_group": "I4/mmm", "property": "orbital make-up of the electronic states", "method": {"name": "r²SCAN, with Löwdin's projections of the states", "program": "our DFT code", "known_error": "In our tests on 61 crystals, our DFT code and VASP agreed within 0.05 eV on a centre and 1 point on a share nine times in ten, but another choice of orbitals often changes a share by 10 to 60% of itself, and typically moves a centre by 0.1 eV, or by 0.3 for an early metal's d and 0.7 for a metal's p."}, "notes": ["Our DFT code projects the states on free atoms' orbitals, made orthogonal by Löwdin's method, and our own script averages over energy, so counts and shares are approximate.", "A shell's centre is the mean energy of the middle 80% of its filled states, over all its element's atoms, and its marks are the means around their 10% and 90% points. Its count includes its share of the bonds, so a formally empty shell has one too.", "What a shell has below the lowest energy that is counted, as in the 2s bands of N, O and F, is left out, so its count can be short.", "In our tests against measurement (in arXiv:1505.05245 and arXiv:2007.11150), r²SCAN put the d states of Zn and Cd 1.6 to 3.2 eV too high.", "Energies are from the Fermi level, and states are counted down to −12 eV, or −17 for Zn 3d and As 4s. A shell may have gaps between its marks, so its centre is a mean and needn't be a level. Weight in a distant band can pull a mark far out, and the centre too.", "Densities of states are of both spins, and are converged to about 5%, except beside narrow peaks and in dips. Those at the Fermi level are averaged over about 0.1 eV, so beside a steep edge they take in its tail.", "The rest of the states lies in shells that aren't named, such as most elements' outer s, or in no orbital, as between the atoms. Most metals' empty p shells aren't projected on, so their neighbours' counts and shares take in part of that weight.", "The empty d shell of Ra is projected on for the shares, and not for the counts.", "The d shell of Ra is wide enough to take in part of the neighbours' states, so its weight at the Fermi level can be too high.", "The values leave out spin–orbit coupling.", "The remaining notes are on the crystal's structure and ground state.", "Nearly all the compounds of Ra from which the hull is built are copies of like elements' compounds, so a missing competing phase is likelier than usual.", "r²SCAN can give a metal moments that are too large, or that the real one lacks, and can choose the wrong order."], "caution": "The crystal's structure or ground state is in some doubt; see the notes after the results.", "structure": {"cell": {"a": 4.264, "c": 20.195}, "sites": [["Ra", "4e", 0, 0, 0.4073], ["Mn", "2a", 0, 0, 0], ["Zn", "4d", 0, 0.5, 0.25], ["As", "4e", 0, 0, 0.1786], ["O", "4c", 0, 0.5, 0]], "relaxed_in": "r²SCAN", "starting_structure": "a guess, made by putting other elements into another crystal's structure, with its cell estimated from like compounds, by learned potentials and a fit to DFT's volumes"}, "values": {"filled_shells": {"Mn 3d": {"electrons_per_atom": 5.2, "centre_eV": -4.15, "lower_mark_eV": -5.7, "upper_mark_eV": -2.2}, "Zn 3d": {"electrons_per_atom": 10.0, "centre_eV": -8.18, "lower_mark_eV": -8.4, "upper_mark_eV": -7.9}, "As 4s": {"electrons_per_atom": 1.8, "centre_eV": -11.62, "lower_mark_eV": -13.2, "upper_mark_eV": -7.0}, "As 4p": {"electrons_per_atom": 4.7, "centre_eV": -3.38, "lower_mark_eV": -6.1, "upper_mark_eV": -1.8}, "O 2p": {"electrons_per_atom": 5.2, "centre_eV": -4.26, "lower_mark_eV": -6.0, "upper_mark_eV": -2.8}}, "states_at_the_fermi_level_per_eV_per_atom": 0.049, "mean_states_per_eV_per_atom_in_ranges_from_the_fermi_level": {"−1.5 to 0 eV": 0.069, "−0.3 to 0 eV": 0.045, "0 to 0.3 eV": 0.052, "0 to 1.5 eV": 0.3}, "shares_at_the_fermi_level_percent": {"O 2p": 25, "Mn 3d": 23, "Ra 6d": 9, "As 4p": 5, "the rest": 37}, "states_at_the_fermi_level_per_eV_per_atom_of_its_element": {"Ra 6d": 0.021, "Mn 3d": 0.099, "Zn 3d": 0.001, "As 4s": 0.0, "As 4p": 0.011, "O 2p": 0.055}}, "ground_state": {"method": "r²SCAN", "program": "our DFT code", "energy_above_hull_meV_per_atom": 9, "magnetic_order": "antiferromagnetic", "kind_of_order_is_decided_in_this_method": false}, "notes_on_the_results": {"notes": ["Within 1.5 eV of the Fermi level the density of states, per eV and atom and averaged over about 0.1 eV, is highest (0.57) at +0.80 eV. Within 1.5 eV of the Fermi level it is lowest (0.030) at −0.70 eV.", "The remaining notes are on the crystal's structure and ground state.", "The magnetic order is undecided, since the lowest states are too close to rank with confidence."]}, "run_times": {"this_property": ["Our DFT code, r²SCAN single point with density of states, 2 runs (18 atoms, 192 k-points, 1,024-point k-mesh for the density of states, spin-polarised): 34 s to 2.0 min each on 16 vCPUs.", "Of these, the runs added for the analysis of the shells (methods run: r²SCAN) used 33 vCPU-minutes.", "Of these, the runs added for the analysis of the Fermi level (methods run: r²SCAN) used 9.1 vCPU-minutes.", "A calculation may also rest on runs that weren't added for it."]}}